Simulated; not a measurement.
{"formula": "NbWCr4", "space_group": "F-43m", "property": "magnetic moments under pressure", "method": {"name": "r²SCAN, from cells of slightly less and more volume with the shape and atoms relaxed, at 0 K", "program": "dft", "known_error": "In our tests of r²SCAN on three strongly magnetic metals, the net moment's fall with pressure was within 12% of the measured one in two of them, but three times too small in YFe₂, and in 29 crystals whose d ln m/d ln V was 1 or more, another meta-GGA found no magnetic order in half, and typically differed by a factor of two in the rest."}, "notes": ["The values leave out spin–orbit coupling.", "The remaining notes are on the crystal's structure and ground state.", "r²SCAN puts the magnetic metals Cr, Fe and Co too low in energy beside many of their compounds, so one that has been made can seem unstable, most of all where that element is among its competing phases."], "caution": "The crystal's structure or ground state is in some doubt; see the notes after the results.", "structure": {"cell": {"a": 6.839}, "sites": [["Nb", "4a", 0, 0, 0], ["W", "4c", 0.25, 0.25, 0.25], ["Cr", "16e", 0.6248, 0.6248, 0.6248]], "relaxed_in": "r²SCAN", "starting_structure": "a calculated one from the Alexandria database"}, "values": {"log_moment_slope_with_log_volume": 5.52, "hydrostatic_bulk_modulus_GPa": 267}, "ground_state": {"method": "r²SCAN", "program": "dft", "energy_above_hull_meV_per_atom": 238, "magnetic_order": "ferromagnetic", "kind_of_order_is_decided_in_this_method": false}, "notes_on_the_results": {"notes": ["With 2% less and more volume (steps of 0.02 in ln V), and the shape and atoms relaxed, in the same magnetic order, the pressure changes by +5.55 and −5.12 GPa, which is a bulk modulus of 267 GPa.", "The integral of the spin density's size, which is 0.16 μB per atom, changes by −11.75% when squeezed and by +10.32% when stretched, so d ln m/d ln V is 5.52. The net moment changes by −0.104 and +0.089 μB per formula unit.", "The remaining notes are on the crystal's structure and ground state.", "The magnetic order is undecided, since the lowest states are too close to rank with confidence. DFT often gives a metal weak moments that the real one lacks, so this one's may not be real.", "Spin–orbit coupling takes the ground state's largest spin moment from 0.18 to 0.11 μB."]}, "run_times": {"this_property": ["r²SCAN relaxation in a fixed cell, 3 runs (6 atoms, 10×10×10 k-mesh, spin-polarised): from 7 s (1 step) to 10 s (3 steps) on 16 vCPUs, summing to 26 s."]}}